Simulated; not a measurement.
{"formula": "ScAuZn4", "space_group": "P6/mmm", "property": "orbital make-up of the electronic states", "method": {"name": "r²SCAN, with Löwdin's projections of the states", "program": "our DFT code", "known_error": "In our tests on 61 crystals, our DFT code and VASP agreed within 0.05 eV on a centre and 1 point on a share nine times in ten, but another choice of orbitals often changes a share by 10 to 60% of itself, and typically moves a centre by 0.1 eV, or by 0.3 for an early metal's d and 0.7 for a metal's p."}, "notes": ["Our DFT code projects the states on free atoms' orbitals, made orthogonal by Löwdin's method, and our own script averages over energy, so counts and shares are approximate.", "A shell's centre is the mean energy of the middle 80% of its filled states, over all its element's atoms, and its marks are the means around their 10% and 90% points. Its count includes its share of the bonds, so a formally empty shell has one too.", "In our tests against measurement (in arXiv:1505.05245 and arXiv:2007.11150), r²SCAN put the d states of Zn and Cd 1.6 to 3.2 eV too high.", "Energies are from the Fermi level, and states are counted down to −12 eV, or −17 for Sc 3d and Zn 3d. A shell may have gaps between its marks, so its centre is a mean and needn't be a level. Weight in a distant band can pull a mark far out, and the centre too.", "Densities of states are of both spins, and are converged to about 5%, except beside narrow peaks and in dips. Those at the Fermi level are averaged over about 0.1 eV, so beside a steep edge they take in its tail.", "The d shell of Sc is wide enough to take in part of the neighbours' states, so its weight in the filled states and at the Fermi level can be too high.", "These states are calculated without spin–orbit coupling, which would split Au 5d."], "caution": "Some of these results are doubtful; see the notes after them.", "values": {"filled_shells": {"Sc 3d": {"electrons_per_atom": 2.4, "centre_eV": -1.96, "lower_mark_eV": -6.2, "upper_mark_eV": -0.2}, "Au 5d": {"electrons_per_atom": 9.7, "centre_eV": -5.14, "lower_mark_eV": -6.7, "upper_mark_eV": -3.8}, "Zn 3d": {"electrons_per_atom": 10.0, "centre_eV": -7.71, "lower_mark_eV": -8.2, "upper_mark_eV": -7.1}}, "states_at_the_fermi_level_per_eV_per_atom": 0.26, "mean_states_per_eV_per_atom_in_ranges_from_the_fermi_level": {"−1.5 to 0 eV": 0.36, "−0.3 to 0 eV": 0.34, "0 to 0.3 eV": 0.26, "0 to 1.5 eV": 0.37}, "shares_at_the_fermi_level_percent": {"Sc 3d": 45, "Au 5d": 5, "Zn 3d": 2, "the rest": 48}, "states_at_the_fermi_level_per_eV_per_atom_of_its_element": {"Sc 3d": 0.7, "Au 5d": 0.072, "Zn 3d": 0.006}}, "structure": {"cell": {"a": 4.348, "c": 5.805}, "sites": [["Sc", "1a", 0, 0, 0], ["Au", "1b", 0, 0, 0.5], ["Zn", "4h", "1/3", "2/3", 0.255]], "relaxed_in": "r²SCAN", "starting_structure": "a calculated one from the Alexandria database"}, "ground_state": {"method": "r²SCAN", "program": "our DFT code", "energy_above_hull_meV_per_atom": 40, "magnetic_order": "none"}, "notes_on_the_results": {"notes": ["Within 1.5 eV of the Fermi level the density of states, per eV and atom and averaged over about 0.1 eV, is highest (0.46) at +0.90 eV. Within 1.5 eV of the Fermi level it is lowest (0.22) at +0.05 eV.", "The rest of the states lies in shells that aren't named, such as most elements' outer s, or in no orbital, as between the atoms. At the Fermi level it is so large that the named shells are a poor description. Most metals' empty p shells aren't projected on, so their neighbours' counts and shares take in part of that weight."]}, "run_times": {"this_property": ["Our DFT code, r²SCAN single point with density of states (6 atoms, 600 k-points, 3,468-point k-mesh for the density of states): 26 s on 4 vCPUs (AMD EPYC)."]}}